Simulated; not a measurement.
{"material": "amorphous SiO₂/largely crystalline HfO₂ with an oxide layer of 75% Ca and 25% Ti", "family": "dipole layers between amorphous silica and largely crystalline hafnia", "design": {"dopant": "Ti", "codopant": "Ca", "share": 75}, "added_cations_1e14_per_cm2": {"Ca": 5.44, "Ti": 1.81}, "method": "Learned potentials made this structure. NEP89 quenched the two films, and PET-MAD relaxed them, and then, with every mass set to 25 u, melted the middle of the stack at 5000 K, held it at 3200 K for 4.5 ps, cooled it to 1400 K in 9 ps and then to 100 K, and relaxed it. r²SCAN at 500 eV (PAW, Γ point, dipole correction) then relaxed it for up to 12 steps, towards 0.12 eV/Å. Atoms tagged 0 stayed where the potentials put them, and those tagged 2 moved as one body. The undoped stacks' and crystalline oxides' values were calculated beforehand in the DFT code, with the same PAW files. A threshold shift is the vacuum step of a blank, which is the same stack with a layer of HfO₂, less this stack's.", "check_against_measurements": "This method missed its check: for six elements, differences between mean shifts were 0.32 V off, where 0.25 was allowed and predicting no change gives 0.44. That supports a large change's direction, and not its size. The other quantities are unchecked. No measured shift was compared for Ca. Measured with Ti alone, in other stacks: about +0.25 V for 1 nm of its oxide (Maeng et al., Applied Physics Letters 96, 082905, 2010).", "limits": "There is no silicon channel, gate metal or fixed charge, and the layer was put at the interface by hand. The potentials have no explicit long-range electrostatics. PET-MAD's energies favour large dipoles more than r²SCAN's do, so it probably exaggerates differences between layers. The slab's free faces can set its gap. The melt's height is fixed by an assumed volume for each oxide, which the added thickness mostly repeats.", "note": "This is one small glass. Its step scatters from glass to glass by 0.6 to 1.2 V, depending on the layer, so only the mean of many is a prediction. A state's shares are as the DFT code divides it among the atoms, and another division would give other shares.", "zero_of_the_shifts": "The blank only adds HfO₂ to HfO₂, which should shift nothing, yet its vacuum step lies 0.26 ± 0.05 V from that of the stack with no layer, for an unknown cause. So the zero of these shifts is unsure by about that much, and those from the blank were mostly more negative than the measured ones.", "threshold_shift_of_all_cells_V": {"mean": -0.563, "standard_error": 0.072, "cells": 128, "mean_from_the_stack_with_no_layer": -0.298}, "r2SCAN": {"vacuum_step_hafnia_less_silica_eV": -0.536, "slab_gap_eV": 3.974, "highest_filled_state_shares": {"O": 0.95, "Si": 0.0, "Hf": 0.04, "Ca": 0.01, "Ti": 0.01}, "lowest_empty_state_shares": {"O": 0.22, "Si": 0.02, "Hf": 0.02, "Ca": 0.01, "Ti": 0.74}, "threshold_shift_V": -0.011, "largest_force_left_eV_per_angstrom": 0.211, "dopants": {"Ca": {"effective_coordination_number": 4.8, "oxygen_bond_angstrom": 2.324, "share_of_its_oxygens_on_Si": 0.52, "share_of_its_oxygens_on_Hf": 0.57}, "Ti": {"effective_coordination_number": 3.77, "oxygen_bond_angstrom": 1.821, "share_of_its_oxygens_on_Si": 0.38, "share_of_its_oxygens_on_Hf": 0.5}}, "Si_O_Si_bridges": 42, "oxygens_on_one_Si": 12, "O_O_bonds": 0}, "structure_from_the_learned_potentials": {"cell_angstrom": [10.5, 10.5, 29.0], "elements": "O O Si Si O O O O O Si O O O Si Si Si O O Si O Si O O Si O Si O Si O O O O O O O Si Si O Si O Si Si Si O O O Si Si O Si O O O O Si O O Si O O O O O O Si O O O O O Si O Hf O O O O Hf Hf Hf O O O O O Hf O Hf O Hf O O O O Hf Hf O O Hf O O O Hf Hf Hf O O O O Hf O O Hf O O Hf Hf O O O O O O O O Hf O Hf O O O O Hf O O O Hf Hf O Hf O O Hf O Ca Ca Ti Ca Ti O O O O O O O Ca O O O Ca Ca", "tags": "010111000101001111101011001110110110000000100001010000011011101101010011221212221111212121112222121211121222112221121122122111121112122122211212111111111111111111", "positions_angstrom": [[4.548, 9.423, 6.512], [9.783, 3.363, 9.672], [1.286, 8.733, 9.121], [0.713, 2.553, 9.971], [10.118, 8.969, 15.06], [3.224, 0.601, 10.615], [8.358, 1.677, 8.682], [8.595, 7.397, 7.976], [8.01, 4.345, 7.788], [3.615, 5.151, 12.951], [7.079, 8.586, 6.023], [0.664, 1.358, 11.056], [4.397, 6.359, 8.899], [4.321, 5.8, 7.403], [5.939, 7.957, 12.522], [9.534, 10.342, 15.69], [8.918, 8.854, 10.14], [6.774, 2.573, 12.273], [9.508, 6.349, 12.077], [0.946, 1.65, 8.664], [9.358, 7.445, 9.42], [2.76, 8.645, 8.434], [5.859, 1.18, 9.882], [4.858, 5.997, 10.441], [8.089, 6.135, 5.796], [7.242, 4.876, 6.443], [7.254, 8.855, 12.254], [4.278, 1.657, 10.009], [0.299, 0.815, 16.032], [6.336, 0.711, 5.54], [5.612, 7.268, 11.103], [0.505, 5.707, 12.18], [6.229, 2.314, 7.58], [6.221, 7.08, 13.886], [2.413, 4.04, 13.114], [0.662, 1.818, 7.054], [0.393, 9.435, 6.447], [3.767, 2.085, 8.514], [6.037, 2.273, 5.982], [2.039, 2.406, 6.478], [8.977, 3.139, 8.251], [6.831, 1.205, 8.58], [1.831, 0.218, 11.408], [0.237, 0.528, 6.148], [6.647, 10.227, 7.959], [4.456, 2.57, 5.841], [3.451, 2.866, 7.097], [8.788, 9.137, 11.749], [1.895, 8.942, 6.005], [1.055, 4.176, 12.215], [9.952, 2.892, 6.969], [6.951, 3.549, 5.471], [3.434, 4.455, 7.379], [9.718, 8.455, 5.853], [8.378, 7.651, 6.388], [4.345, 2.799, 11.135], [1.534, 3.742, 10.675], [3.227, 8.516, 6.86], [8.938, 0.126, 12.231], [0.02, 3.182, 12.904], [1.873, 0.054, 12.983], [3.613, 6.975, 6.532], [8.49, 5.622, 13.089], [5.896, 4.728, 10.616], [6.135, 9.835, 6.462], [8.96, 6.291, 10.52], [0.512, 7.299, 9.298], [9.735, 7.949, 12.428], [0.296, 9.447, 8.06], [5.799, 5.492, 6.837], [5.63, 3.575, 11.793], [1.366, 9.372, 10.597], [1.441, 0.239, 22.0], [5.276, 8.993, 21.52], [7.107, 7.244, 19.956], [0.072, 0.242, 23.472], [10.015, 4.917, 18.49], [9.278, 1.988, 23.1], [1.44, 7.239, 21.998], [9.278, 8.987, 23.102], [1.18, 6.838, 15.867], [7.182, 2.298, 17.632], [1.634, 0.278, 19.911], [8.641, 6.75, 15.796], [5.321, 7.242, 23.478], [5.855, 7.086, 18.249], [8.133, 0.238, 23.528], [3.108, 5.626, 19.554], [2.553, 1.989, 21.716], [8.485, 5.597, 19.437], [2.207, 3.751, 19.847], [4.66, 2.502, 18.263], [0.073, 7.242, 23.473], [8.132, 3.739, 23.527], [4.025, 8.987, 23.104], [6.689, 7.239, 22.005], [5.149, 7.069, 16.345], [0.025, 5.494, 21.515], [0.39, 0.466, 18.182], [7.801, 1.989, 21.716], [1.778, 7.156, 19.969], [9.324, 7.494, 18.684], [5.721, 3.974, 17.309], [1.44, 3.739, 21.999], [2.6, 8.959, 19.355], [8.132, 7.238, 23.529], [5.321, 0.241, 23.477], [7.802, 5.49, 21.715], [4.843, 8.982, 13.109], [3.258, 1.792, 19.428], [7.803, 8.988, 21.716], [5.321, 3.741, 23.479], [4.025, 5.488, 23.105], [7.12, 4.342, 15.506], [9.85, 2.303, 18.217], [4.026, 1.988, 23.105], [10.177, 7.71, 16.769], [4.024, 7.55, 18.94], [0.026, 8.993, 21.516], [5.275, 5.494, 21.521], [0.547, 3.603, 15.953], [0.072, 3.74, 23.471], [2.88, 3.74, 23.527], [2.292, 5.39, 17.758], [6.736, 8.864, 17.979], [8.18, 1.943, 19.374], [4.88, 5.183, 18.735], [6.69, 0.238, 22.005], [3.968, 10.44, 19.017], [7.614, 3.78, 19.976], [7.179, 5.506, 17.926], [2.881, 0.238, 23.527], [3.179, 6.253, 16.055], [0.025, 1.994, 21.514], [2.554, 8.989, 21.712], [1.244, 9.058, 17.893], [9.277, 5.489, 23.101], [6.689, 3.739, 22.005], [5.274, 1.994, 21.521], [0.961, 3.768, 17.814], [9.223, 9.749, 17.228], [2.88, 7.238, 23.526], [8.177, 9.078, 19.319], [2.553, 5.489, 21.714], [5.734, 0.393, 17.674], [1.531, 8.388, 13.956], [4.911, 8.538, 15.026], [1.398, 2.12, 14.504], [7.55, 5.89, 14.704], [5.038, 4.388, 13.088], [3.288, 6.306, 13.999], [5.637, 10.07, 15.48], [6.935, 0.342, 19.819], [3.214, 8.455, 15.505], [9.416, 0.19, 19.569], [4.243, 4.503, 16.091], [6.739, 0.394, 13.574], [1.94, 1.888, 17.93], [8.396, 0.75, 15.028], [3.563, 5.736, 11.408], [8.89, 2.225, 11.764], [8.839, 2.846, 16.101]]}, "structure_after_r2SCAN": {"cell_angstrom": [10.5, 10.5, 29.0], "elements": "O O Si Si O O O O O Si O O O Si Si Si O O Si O Si O O Si O Si O Si O O O O O O O Si Si O Si O Si Si Si O O O Si Si O Si O O O O Si O O Si O O O O O O Si O O O O O Si O Hf O O O O Hf Hf Hf O O O O O Hf O Hf O Hf O O O O Hf Hf O O Hf O O O Hf Hf Hf O O O O Hf O O Hf O O Hf Hf O O O O O O O O Hf O Hf O O O O Hf O O O Hf Hf O Hf O O Hf O Ca Ca Ti Ca Ti O O O O O O O Ca O O O Ca Ca", "tags": "010111000101001111101011001110110110000000100001010000011011101101010011221212221111212121112222121211121222112221121122122111121112122122211212111111111111111111", "positions_angstrom": [[4.548, 9.423, 6.512], [9.797, 3.402, 9.644], [1.286, 8.733, 9.121], [0.722, 2.616, 9.952], [9.886, 9.49, 14.79], [3.307, 0.674, 10.631], [8.358, 1.677, 8.682], [8.595, 7.397, 7.976], [8.01, 4.345, 7.788], [3.614, 5.493, 12.939], [7.079, 8.586, 6.023], [0.795, 1.484, 11.074], [4.397, 6.359, 8.899], [4.321, 5.8, 7.403], [5.941, 8.335, 12.238], [9.24, 10.878, 15.294], [8.926, 8.861, 10.065], [6.78, 2.826, 12.222], [9.428, 6.353, 12.01], [0.946, 1.65, 8.664], [9.358, 7.442, 9.4], [2.76, 8.645, 8.434], [5.879, 1.219, 9.897], [4.911, 6.233, 10.418], [8.089, 6.135, 5.796], [7.242, 4.876, 6.443], [7.231, 9.306, 12.045], [4.316, 1.747, 10.01], [-0.096, 1.452, 15.696], [6.336, 0.711, 5.54], [5.652, 7.618, 10.826], [0.461, 5.824, 12.063], [6.229, 2.314, 7.58], [6.188, 7.344, 13.487], [2.434, 4.358, 13.056], [0.662, 1.818, 7.054], [0.393, 9.435, 6.447], [3.767, 2.085, 8.514], [6.037, 2.273, 5.982], [2.039, 2.406, 6.478], [8.977, 3.139, 8.251], [6.831, 1.205, 8.58], [1.891, 0.292, 11.377], [0.237, 0.528, 6.148], [6.647, 10.227, 7.959], [4.456, 2.57, 5.841], [3.451, 2.866, 7.097], [8.827, 9.238, 11.647], [1.895, 8.942, 6.005], [1.102, 4.332, 12.116], [9.952, 2.892, 6.969], [6.951, 3.549, 5.471], [3.434, 4.455, 7.379], [9.718, 8.455, 5.853], [8.378, 7.651, 6.388], [4.405, 2.967, 11.063], [1.559, 3.853, 10.593], [3.227, 8.516, 6.86], [9.391, 0.107, 12.076], [0.142, 3.336, 12.894], [1.994, 0.082, 12.924], [3.613, 6.975, 6.532], [8.45, 5.605, 13.043], [5.946, 4.988, 10.65], [6.135, 9.835, 6.462], [8.896, 6.287, 10.458], [0.512, 7.299, 9.298], [9.551, 7.946, 12.401], [0.296, 9.447, 8.06], [5.799, 5.492, 6.837], [5.626, 3.822, 11.769], [1.397, 9.44, 10.562], [1.034, 0.886, 21.64], [4.869, 9.64, 21.16], [6.692, 7.894, 19.602], [-0.334, 0.889, 23.112], [9.64, 5.601, 18.209], [8.871, 2.635, 22.74], [1.033, 7.886, 21.638], [8.871, 9.634, 22.742], [0.927, 7.379, 15.676], [6.871, 2.845, 17.305], [1.256, 0.904, 19.53], [8.439, 7.24, 15.512], [4.914, 7.889, 23.119], [5.499, 7.74, 17.859], [7.726, 0.885, 23.168], [2.782, 6.222, 19.236], [2.146, 2.636, 21.356], [8.089, 6.264, 19.124], [1.83, 4.359, 19.523], [4.328, 3.121, 18.003], [-0.334, 7.888, 23.113], [7.726, 4.386, 23.167], [3.618, 9.634, 22.744], [6.282, 7.886, 21.645], [4.992, 7.652, 15.914], [-0.381, 6.141, 21.155], [-0.006, 1.088, 17.83], [7.394, 2.636, 21.356], [1.504, 7.793, 19.624], [8.949, 8.155, 18.384], [5.471, 4.572, 17.084], [1.034, 4.386, 21.639], [2.236, 9.576, 18.939], [7.725, 7.885, 23.169], [4.914, 0.888, 23.117], [7.395, 6.137, 21.356], [4.824, 9.366, 12.786], [2.879, 2.398, 19.079], [7.396, 9.635, 21.356], [4.914, 4.388, 23.119], [3.618, 6.135, 22.745], [6.856, 4.812, 15.355], [9.507, 2.939, 17.953], [3.619, 2.634, 22.746], [9.893, 8.284, 16.488], [3.498, 8.115, 18.138], [-0.381, 9.64, 21.156], [4.868, 6.14, 21.161], [0.191, 4.255, 15.727], [-0.334, 4.387, 23.111], [2.473, 4.386, 23.167], [1.978, 5.887, 17.479], [6.359, 9.519, 17.643], [7.81, 2.565, 19.069], [4.58, 5.861, 18.46], [6.283, 0.885, 21.645], [3.601, 11.05, 18.655], [7.167, 4.424, 19.584], [6.844, 6.206, 17.574], [2.474, 0.885, 23.167], [2.941, 6.86, 15.921], [-0.381, 2.64, 21.154], [2.147, 9.636, 21.352], [0.859, 9.692, 17.529], [8.87, 6.136, 22.741], [6.282, 4.386, 21.645], [4.867, 2.641, 21.161], [0.553, 4.401, 17.591], [8.827, 10.401, 16.839], [2.473, 7.885, 23.166], [7.783, 9.716, 19.0], [2.146, 6.136, 21.354], [5.37, 1.026, 17.337], [1.195, 8.639, 13.661], [4.568, 9.073, 14.7], [1.461, 2.765, 14.733], [7.403, 6.261, 14.468], [4.989, 4.622, 13.059], [3.18, 6.724, 13.869], [5.208, 10.665, 15.155], [6.554, 0.98, 19.484], [2.91, 8.966, 15.222], [9.04, 0.799, 19.22], [3.994, 5.068, 15.883], [6.251, 0.784, 13.252], [1.606, 2.503, 17.518], [8.167, 1.237, 14.44], [3.628, 6.057, 11.397], [8.96, 2.179, 12.185], [8.578, 3.321, 15.743]]}, "run_times": ["melt and quench of 2 cells with the learned potential PET-MAD, 64 runs (162 atoms): 3,599 to 6,695 s each on 4 vCPUs (AMD EPYC, Intel Xeon).", "r²SCAN relaxation, 128 runs (162 atoms): 122 to 796 s each on 16 vCPUs (AMD EPYC, Intel Xeon).", "HSE06 single point, 4 runs (162 atoms): 448 to 781 s each on 16 vCPUs (AMD EPYC, Intel Xeon)."]}